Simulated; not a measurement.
{"formula": "CdUO4", "space_group": "Cmmm", "property": "Seebeck coefficient against doping and temperature", "of": {"carriers": "holes"}, "method": {"name": "Boltzmann equation at a constant relaxation time, on HSE06's bands with spin–orbit coupling, as our own script fitted them to its levels and r²SCAN's", "program": "The DFT code and BoltzTraP2 26.3.1", "known_error": "In our only tests with gaps over 1 eV in r²SCAN, on three oxides and TiCoSb, whose gaps reach 2.2 eV, it fell short of all 14 measured coefficients, typically by a third."}, "notes": ["BoltzTraP2 interpolated the bands from 175 k-points that symmetry leaves distinct, and misses further points near the edges by about 1 meV.", "Each mass is that of one parabolic band with as many holes and the same conductivity or Seebeck coefficient.", "The values without an axis are for grains of all orientations side by side.", "While one sign of carrier conducts, the coefficient depends on how the relaxation time changes with energy, and not on its length. The second set of values has scattering in proportion to the density of states, which in doped crystals missed measurements by more, nearly always falling short, and sometimes had the wrong sign.", "Doping only moves the Fermi level in the static crystal's bands, which is crude at 10²¹ per cm³. Phonon drag and polarons are left out, and whether the crystal can be so doped or so heated isn't calculated.", "The remaining notes are on the crystal's structure and ground state.", "Where empty 5f levels set the gap, that in r²SCAN can be far narrower than a hybrid functional's, and we haven't tested it against measurement.", "With spin–orbit coupling a gap in r²SCAN is usually too narrow, so it needn't be nearer the real one than the gap without."], "caution": "Some of these results are doubtful; see the notes after them.", "structure": {"cell": {"a": 6.871, "b": 7.059, "c": 3.526}, "sites": [["Cd", "2a", 0, 0, 0], ["U", "2c", 0.5, 0, 0.5], ["O", "4h", 0.217, 0, 0.5], ["O", "4i", 0, 0.32, 0]], "relaxed_in": "r²SCAN", "starting_structure": "a measured one from the Crystallography Open Database"}, "values": {"net_doping_per_cm3": [1e+18, 1e+19, 1e+20, 1e+21], "seebeck_coefficient_microvolt_per_K": {"300 K": [767, 568, 371, 181], "600 K": [831, 632, 434, 236], "900 K": [857, 659, 460, 261]}, "seebeck_coefficient_with_scattering_by_density_of_states_microvolt_per_K": {"300 K": [713, 515, 320, 149], "600 K": [806, 607, 410, 217], "900 K": [856, 657, 459, 264]}, "seebeck_coefficient_by_axis_microvolt_per_K": {"a": {"300 K": [764, 567, 373, 207], "600 K": [895, 697, 499, 306], "900 K": [929, 731, 532, 334]}, "b": {"300 K": [747, 548, 351, 160], "600 K": [812, 614, 415, 218], "900 K": [844, 646, 447, 249]}, "c": {"300 K": [783, 585, 387, 194], "600 K": [835, 636, 438, 238], "900 K": [853, 654, 456, 255]}}, "conductivity_over_relaxation_time_1e18_per_ohm_m_s": {"300 K": [0.006, 0.06, 0.6, 5.7], "600 K": [0.0051, 0.051, 0.5, 4.9], "900 K": [0.0043, 0.043, 0.43, 4.1]}, "conductivity_over_relaxation_time_by_axis_1e18_per_ohm_m_s": {"a": {"300 K": [0.00097, 0.0096, 0.095, 0.86], "600 K": [0.0011, 0.011, 0.11, 1.1], "900 K": [0.0013, 0.013, 0.13, 1.3]}, "b": {"300 K": [0.0076, 0.076, 0.75, 6.7], "600 K": [0.0054, 0.054, 0.53, 5.0], "900 K": [0.0042, 0.042, 0.42, 4.0]}, "c": {"300 K": [0.0095, 0.095, 0.95, 9.6], "600 K": [0.0087, 0.087, 0.87, 8.6], "900 K": [0.0073, 0.073, 0.73, 7.1]}}, "fermi_level_below_the_valence_band_top_eV": {"300 K": [-0.17, -0.11, -0.05, 0.02], "600 K": [-0.39, -0.27, -0.15, -0.02], "900 K": [-0.63, -0.45, -0.27, -0.08]}, "conductivity_mass_in_electron_masses": {"300 K": [4.7, 4.7, 4.7, 4.9], "600 K": [5.6, 5.6, 5.6, 5.8], "900 K": [6.6, 6.6, 6.6, 6.8]}, "seebeck_mass_in_electron_masses": {"300 K": [8.3, 8.3, 8.3, 8.1], "600 K": [6.8, 6.8, 6.8, 6.5], "900 K": [5.6, 5.6, 5.6, 5.4]}, "highest_power_factor_over_relaxation_time_1e10_W_per_m_K2_s": {"300 K": 19, "600 K": 27, "900 K": 28}, "doping_at_that_power_factor_per_cm3": {"300 K": 1e+21, "600 K": 1e+21, "900 K": 1e+21}, "seebeck_coefficient_at_that_power_factor_microvolt_per_K": {"300 K": 181, "600 K": 236, "900 K": 261}, "gap_of_these_bands_eV": 3.46}, "ground_state": {"method": "r²SCAN", "program": "dft", "energy_above_hull_meV_per_atom": 0, "magnetic_order": "none"}, "notes_on_the_results": {"notes": ["The bands are r²SCAN's, corrected by a fit to HSE06's own levels at 64 k-points. Near the edges the fit misses a point that is left out of it by about 6 meV, on average.", "The bands have a gap of 3.46 eV, against a gap of 1.90 eV in r²SCAN with spin–orbit coupling. HSE06 places f bands only roughly, so these results would be unreliable if the narrow f bands of U lay near a band edge, which this calculation doesn't tell.", "Within 0.3 eV of their top, the valence bands have maxima at the zone-boundary point k = (0.5, 0.5, 0) (2 valleys) and at the zone-boundary point k = (0, 0, 0.5) (one valley, 0.05 eV lower). Here k is in the reciprocal axes of the conventional cell. Valleys with a barrier of under 15 meV between them count as one.", "The highest power factor is sought among the dopings of 10¹⁷ to 10²¹ per cm³ that give the coefficient the carriers' own sign, and leave the Fermi level within 0.5 eV of the gap. At 300, 600 and 900 K it is still rising at one of those limits."]}, "run_times": {"this_property": ["r²SCAN+SOC single point with band energies, 3 runs (6 atoms, 120 k-points): from 5 s (bands at 84 k-points) to 10 s (bands at 80 k-points) on 16 vCPUs, summing to 21 s.", "r²SCAN+SOC single point with band energies (6 atoms, 120 k-points, bands at 16 k-points): 8 s on 4 vCPUs (AMD EPYC).", "Gaussian-process model of a hybrid's correction to the bands, 3 runs: 1 to 2 s each on 4 vCPUs (AMD EPYC), summing to 5 s.", "HSE06+SOC single point with band energies, 2 runs (6 atoms, 54 k-points, light settings): 2.5 min (bands at 20 k-points) and 2.8 min (bands at 28 k-points) on 16 vCPUs (AMD EPYC).", "BoltzTraP2, band interpolation and Boltzmann transport (6 atoms, 8 bands, 175 irreducible k-points): 8 s on 4 vCPUs (AMD EPYC).", "BoltzTraP2, band interpolation and search for valleys (6 atoms, 8 bands, 175 irreducible k-points): 3 s on 4 vCPUs (AMD EPYC).", "Together these used 93 vCPU-minutes."]}}